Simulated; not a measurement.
{"formula": "Rb3VCl6", "space_group": "C2/c", "property": "Bader charges", "method": {"name": "r²SCAN+U+rVV10 (U = 1 eV on V), with Bader's analysis of the density", "program": "our DFT code", "known_error": "In our tests on over 100 crystals, our DFT code's and VASP's mean charges of an element differed by 0.01 e in the median, and by about 0.3 e at most, in perchlorates, where our DFT code's match a calculation with all the electrons."}, "notes": ["A Bader charge is not an oxidation state: in a salt it's usually smaller, and in an alloy it also counts how the atoms share the space.", "Our own script averages the atoms' charges, and gives any maximum of the density on a bond between two like atoms of a non-metal or metalloid to those atoms.", "The remaining notes are on the crystal's structure and ground state.", "In our tests on five chlorides and bromides, the gap in r²SCAN with a U was up to 1.5 eV too narrow.", "r²SCAN+U+rVV10 can choose the wrong magnetic order, or give one to a crystal that really has none."], "caution": "The crystal's structure or ground state is in some doubt; see the notes after the results.", "values": {"mean_charges_e": {"Rb": 0.87, "V": 1.8, "Cl": -0.73}, "mean_basin_volumes_Å3": {"Rb": 27.4, "V": 9.4, "Cl": 31.6}}, "structure": {"cell": {"a": 25.002, "b": 7.593, "c": 12.135, "beta": 99.89}, "sites": [["Rb", "8f", 0.0515, 0.2487, 0.9339], ["Rb", "8f", 0.1539, 0.3165, 0.6458], ["Rb", "8f", 0.1617, 0.1885, 0.2991], ["V", "4c", 0.25, 0.25, 0], ["V", "4e", 0, 0.2189, 0.25], ["Cl", "8f", 0.0552, 0.0118, 0.689], ["Cl", "8f", 0.0551, 0.4443, 0.1847], ["Cl", "8f", 0.0563, 0.2244, 0.4285], ["Cl", "8f", 0.1758, 0.4404, 0.9226], ["Cl", "8f", 0.1825, 0.0441, 0.035], ["Cl", "8f", 0.2499, 0.1176, 0.82]], "relaxed_in": "r²SCAN+U+rVV10 (U = 1 eV on V)", "starting_structure": "a calculated one from the Materials Cloud three-dimensional crystals database, as copied in the data set Massive Atomic Diversity"}, "ground_state": {"method": "r²SCAN+U+rVV10", "program": "our DFT code", "energy_above_hull_meV_per_atom": 0, "magnetic_order": "ferromagnetic", "kind_of_order_is_decided_in_this_method": false}, "notes_on_the_results": {"notes": ["The remaining notes are on the crystal's structure and ground state.", "The magnetic order is undecided, since the lowest states are too close to rank with confidence."]}, "run_times": {"this_property": ["Our DFT code, r²SCAN+U+rVV10 single point with Bader charges (40 atoms, 36 k-points, spin-polarised): 3.7 min on 16 vCPUs (AMD EPYC)."]}}